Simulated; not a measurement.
{"formula": "K3SbO4", "space_group": "P2/c", "property": "relaxed structure and formation energy", "method": {"name": "r²SCAN", "program": "dft", "known_error": "On oxides and halides in our tests, it missed measured formation enthalpies by 0.07 eV per atom and volumes by 1% on average. Its competing phases and elements may have used any of our builds. Put on one zero, their energies agreed within 0.13 meV per atom in nine of ten, but about one magnetic run in fifty ended in another state."}, "notes": ["The values with spin–orbit coupling rest on a further run, with no atom moved. All the others leave it out.", "The hull is built from a list of measured and predicted phases of these elements, in the same method. Most of those were relaxed by a learned potential and then loosely by DFT, which in a few left the potential's cell as it was.", "A label such as K1 counts that element's sites, in the structure's order.", "The formation energy is relative to bcc K, rhombohedral Sb and O₂ molecules.", "A real form can lie above another if it is made at high pressure or temperature. DFT can also misrank two forms, as r²SCAN puts rutile above anatase, and hcp Co above bcc.", "The gap in r²SCAN is typically 20 to 30% too narrow, by our tests."], "caution": "Some of these results are doubtful; see the notes after them.", "values": {"formation_energy_eV_per_atom": -1.704, "energy_above_hull_meV_per_atom": 37, "cohesive_energy_eV_per_atom": 3.76, "band_gap_eV": 2.68, "gap_is_direct": false, "least_direct_gap_eV": 2.82, "density_g_per_cm3": 3.88, "volume_Å3_per_atom": 16.19, "magnetic_order": "none", "formation_energy_with_spin_orbit_eV_per_atom": -1.699, "band_gap_with_spin_orbit_eV": 2.69, "least_direct_gap_with_spin_orbit_eV": 2.83, "dimensions_of_bonding": 3, "is_polar": false, "nearest_neighbours_Å": {"Sb–O": 1.95, "K–O": 2.51}, "neighbours": {"K1": "6 O (2 at 2.59, 2 at 2.62 and 2 at 2.92 Å)", "K2": "6 O (2 at 2.51, 2 at 3.09 and 2 at 3.22 Å, the nearest two 150° apart)", "K3": "6 O (2 at 2.67, 2 at 2.69 and 2 at 2.71 Å)", "Sb": "6 O (2 at 1.95, 2 at 2.08 and 2 at 2.09 Å) [SbO₆ octahedron, angles 76 to 98°]", "O1": "1 Sb at 1.95 Å and 5 K (4 at 2.51 to 2.71 and 1 at 3.22 Å)", "O2": "2 Sb at 2.08 and 2.09 Å (104° apart) and 4 K at 2.62 to 3.09 Å"}, "shortest_distances_of_other_pairs_Å": {"K–K": 3.23, "Sb–Sb": 3.29, "K–Sb": 3.49}, "lowest_mixture_of_other_formulas": [{"formula": "K5SbO5", "space_group": "C2/c", "share_of_atoms": 0.688, "formation_energy_eV_per_atom": -1.63, "structure_is_by_analogy": true}, {"formula": "KSbO3", "space_group": "Pn-3", "share_of_atoms": 0.312, "formation_energy_eV_per_atom": -1.786, "structure_is_from": "the Materials Project"}], "energy_above_that_mixture_meV_per_atom": -25}, "structure": {"cell": {"a": 6.543, "b": 7.357, "c": 5.671, "beta": 108.36}, "sites": [["K", "2e", 0, 0.1058, 0.25], ["K", "2e", 0, 0.6173, 0.25], ["K", "2f", 0.5, 0.3904, 0.25], ["Sb", "2f", 0.5, 0.8863, 0.25], ["O", "4g", 0.2914, 0.2958, 0.5705], ["O", "4g", 0.3322, 0.0877, 0.0071]], "relaxed_in": "r²SCAN", "before_relaxation": {"source": "a calculated one from the Materials Project", "space_group": "P2/c", "cell": {"a": 6.56, "b": 7.358, "c": 5.668, "beta": 108.49}, "sites": [["K", "2e", 0, 0.1074, 0.25], ["K", "2e", 0, 0.6205, 0.25], ["K", "2f", 0.5, 0.3909, 0.25], ["Sb", "2f", 0.5, 0.8865, 0.25], ["O", "4g", 0.292, 0.2961, 0.5697], ["O", "4g", 0.3323, 0.0875, 0.0066]]}}, "notes_on_the_results": {"notes": ["A learned potential took the relaxation's first steps, and DFT finished it. Its relaxation looked for no distortion of lower symmetry, except any that an order of spins or orbitals brings. A separate calculation of its harmonic phonons, in the same method, gave an imaginary mode. That may mean that the crystal would distort at 0 K. These values are for the structure as given.", "Through its 6 O, Sb shares edges with 2 Sb. That count leaves out K.", "The crystal lies 37 meV per atom above another structure of this formula, one built by analogy with a form of K₃BiO₄, in space group P-1. That structure has a formation energy of −1.741 eV per atom and 17.9 Å³ per atom, and is listed with 16 atoms in its primitive cell. On its own mesh of k-points, that structure's gap is 3.0 eV in r²SCAN.", "The relaxed crystal is itself among the listed phases, one from the Materials Project, and the Materials Project or the COD lists a sample in its space group.", "No moments survive from a start with parallel spins.", "The band gap is indirect, from a point near k = (0.29, 0.5, 0.21) to Γ. The least direct gap lies at Γ. Here k is in the reciprocal axes of the conventional cell."]}, "run_times": {"relaxation_and_ground_state": ["r²SCAN single point, 2 runs (16 atoms): 8 s (24 k-points) and 15 s (40 k-points, spin-polarised) on 4 vCPUs (AMD EPYC).", "r²SCAN single point (16 atoms, 144 k-points): 10 s on 16 vCPUs (AMD EPYC).", "r²SCAN relaxation (16 atoms, 40 k-points, 6 steps): 9 s on 16 vCPUs (AMD EPYC).", "r²SCAN single point with band energies (16 atoms, 40 k-points, bands at 109 k-points): 10 s on 16 vCPUs (AMD EPYC).", "r²SCAN single point with band energies (16 atoms, 40 k-points, bands at 16 k-points): 15 s on 4 vCPUs (AMD EPYC).", "r²SCAN+SOC single point with band energies (16 atoms, 24 k-points, bands at 14 k-points): 11 s on 16 vCPUs (AMD EPYC).", "Together these used 13 vCPU-minutes."]}}